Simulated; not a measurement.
{"formula": "ZnSc2O4", "space_group": "Fd-3m", "property": "point defect", "of": {"defect": "Zn vacancy"}, "method": {"name": "HSE06 supercell at one k-point, with the atoms held where r²SCAN left them after a search in PBEsol, and corrected for its size", "program": "VASP 6.6.1, with our DFT code for the band gap and the permittivities, and pydefect 0.10.1 for the correction", "known_error": "This sort of defect wasn't checked systematically, but donors' levels deeper than 0.1 eV were 0.3 eV from measured ones on average, and anion vacancies' 0.5 eV; it binds localised holes less deeply than our study in r²SCAN, by up to 2 eV in the widest gaps."}, "notes": ["At a charge of 0 or above, the vacancy's holes can bond the anions around it in many ways. So further starting structures brought those anions together, or moved one towards the empty site. The most promising new structures, if any, were also relaxed in r²SCAN, and count where it finds them clearly lower. A still lower one isn't ruled out.", "Each charge's spin was chosen at a k-point that splits degenerate levels, and in PBEsol unless another came close there, so a higher one may be the true one. Only the nearest neighbours are listed, so longer bonds may be left out.", "The remaining notes are on the crystal's structure and ground state.", "The gap in r²SCAN is typically 20 to 30% too narrow, by our tests."], "caution": "Some of these results are doubtful; see the notes after them.", "structure": {"origin_choice": 2, "cell": {"a": 8.727}, "sites": [["Zn", "8a", 0.125, 0.125, 0.125], ["Sc", "16d", 0.5, 0.5, 0.5], ["O", "32e", 0.2587, 0.2587, 0.2587]], "relaxed_in": "r²SCAN", "starting_structure": "a calculated one from the Open Quantum Materials Database"}, "values": {"host_band_gap_eV": 4.88, "stable_charges": null, "transition_levels": [{"charges": "+4/+2", "above_valence_band_eV": null, "below_conduction_band_eV": null}, {"charges": "+2/-2", "above_valence_band_eV": null, "below_conduction_band_eV": null}]}, "ground_state": {"method": "r²SCAN", "program": "our DFT code", "energy_above_hull_meV_per_atom": 41, "magnetic_order": "none"}, "notes_on_the_results": {"notes": ["Charges from +4 to −2 were calculated, in a supercell of 84 atoms whose images lie 10.7 Å apart. There, at one mean-value k-point, away from Γ, VASP relaxed 28 defect structures with PBEsol, and then, with r²SCAN, the best at each charge that the defect held. A relaxation stops, often at its first step in the second functional, once it is predicted to gain under 4 meV more in the first or 8 meV in the second, and that gain is counted. One that runs out of steps may have up to 50 meV left. The size correction (after Kumagai and Oba) uses a static permittivity of 15.5.", "VASP then ran HSE06 on seven of the defect's structures and on the perfect cell, with the atoms held. Those are the states that were stable in r²SCAN or might become so, and the hybrid hasn't tested any other charge. The valence-band top is the perfect cell's highest level, moved by r²SCAN's step from its k-point to the true top, and the gap of 4.9 eV is HSE06's by our DFT code.", "As the Fermi level rises through the gap, the defect's charge seems to go from +4 to +2, then −2. (+4/+2) isn't settled, and came out 0.63 eV above the valence-band top and 4.25 eV below the conduction-band bottom. It takes more than one electron at once, but there the charge +3 lies 0.06 eV higher, so near that a negative U isn't shown. (+2/−2) isn't settled: at a charge of 0, a further hole may well be held like the one before it, but this method can't show by how much. The charge of +2 may not be stable at all, since the state at a charge of 0 may lie lower.", "Counting from the valence-band top, the study from r²SCAN's energies, in the same gap, has (+4/+3) at 0.31 eV; (+3/+2) at 0.47 eV; (+2/−1) unsettled at 0.87 eV; (−1/−2) at 1.05 eV. That study's energy at a charge of −1 isn't plain r²SCAN's, whose self-interaction tends to spread a carrier. The trapped hole's energy is taken from its orbital, as calculated in the same structure without that carrier. Not all of that study's levels are settled.", "At a charge of −2, its 4 nearest O (at first 2.02 Å away) move about 0.2 Å outwards. At a charge of +2, with two unpaired electrons and 82% of the atoms' spin on two O, one O atom nearby moves 2.1 Å, into the empty site, and then has 1 O at 1.27 Å. At a charge of +4, one O atom nearby moves 1.9 Å, into the empty site, and then has 2 O at 1.37 to 1.48 Å, while one other O atom moves 1.9 Å towards the site, and 4 atoms have between them formed 3 O–O bonds of 1.37 to 1.48 Å.", "At a charge of +3, HSE06 leaves a force of 2.3 eV/Å, net of any in the perfect cell, on an atom of a localised state that misses being stable by 0.06 eV, so that state might gain up to some tenths of an eV by relaxing. With self-interaction taken out, the study in r²SCAN traps a hole 1.05 eV from the valence-band top, at a charge of −1. Methods can differ by half an eV or more on such a carrier, even on one structure.", "These further numbers aren't settled. By HSE06's own states, at +4, +3, +2, +1, 0, −1 and −2, (0/−1) lies 0.38 eV inside the valence band, and (+2/−2) lies 0.97 eV above the valence-band top.", "HSE06 often makes so wide a gap too narrow, by a few tenths of an eV or, in the widest, by over 2 eV, so levels may lie further from one edge or both than is given, and one just inside the true gap may be missed."]}, "run_times": {"this_property": ["Our DFT code, r²SCAN single point (14 atoms, 4×4×4 k-mesh): 3 s on 4 vCPUs (AMD EPYC 9R45).", "Our DFT code, HSE06 single point (14 atoms, 3×3×3 k-mesh): 9 s on 16 vCPUs (AMD EPYC).", "Our DFT code, r²SCAN single point with band energies (14 atoms, 5×5×5 k-mesh, bands at 4 k-points): 6 s on 4 vCPUs (Intel Xeon Platinum 8375C).", "Our DFT code, r²SCAN DFPT Γ-point phonons, permittivity and Born charges with their ground state (14 atoms, 4×4×4 k-mesh, further k-points of its own for the field's response): 87 s on 4 vCPUs (Intel Xeon Platinum 8375C).", "pydefect, finite-size charge corrections, 39 runs: 2 to 4 s each on 4 vCPUs (AMD EPYC), summing to 89 s.", "Its runs, timed or not, include those on the perfect crystal, and the semilocal search for the defect's structures."]}}